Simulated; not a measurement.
{"formula": "Ti6Si2P", "space_group": "P-62m", "property": "surface energy and work function", "of": {"face": "(1 1 -2 1)", "terminations": ["2 Si, with 2 Ti at 0.24 Å beneath it as cut", "TiP, with Ti at 0.47 Å beneath it as cut"]}, "method": {"name": "r²SCAN on a slab", "program": "dft", "known_error": "In our r²SCAN tests, work functions were 0.2 eV too low on average and up to 0.7 (37 faces of 16 crystals), and five elements' mean surface energies within 21% of measurement; compounds' are untested."}, "notes": ["The surface stress is rough: in our test on one face of a metal, it went from 0.8 to 1.9 N/m with the mesh and the thickness.", "The slab's two sides differ, so its energy and stress are their means, and any pair of numbers is in the order of the terminations.", "The slab is bare and stoichiometric. A learned potential (PET-OMat) chose its cut and starting positions, from which r²SCAN relaxed it, with its middle held. A reconstruction may have been missed, and no other thickness was tried."], "structure": {"cell": {"a": 6.777, "c": 3.46}, "sites": [["Ti", "3f", 0.2542, 0, 0], ["Ti", "3g", 0.5987, 0, 0.5], ["Si", "2c", "1/3", "2/3", 0], ["P", "1b", 0, 0, 0.5]], "relaxed_in": "r²SCAN", "starting_structure": "a calculated one, made by putting other elements into a structure from the Materials Project or the Crystallography Open Database and relaxing it with the learned potential PET-OMat", "slab": {"atoms": 45, "thickness_A": 12.1, "surface_cell": {"a": 7.61, "b": 7.61, "gamma": 100.9}}}, "values": {"mean_surface_energy_J_per_m2": 2.17, "work_function_eV": [4.42, 3.64], "mean_tensile_surface_stress_averaged_over_directions_N_per_m": 1.9, "outer_atoms_move_out_from_slab_middle_A": [{"Si": 0.01}, {"Ti": -0.04, "P": 0.09}]}, "ground_state": {"method": "r²SCAN", "program": "dft", "energy_above_hull_meV_per_atom": 0, "magnetic_order": "none"}, "notes_on_the_results": {"notes": ["The cut breaks 29.9 Ti–Ti (2.91 to 3.46 Å), 14.1 Ti–Si (2.57 to 2.70 Å) and 7.0 Ti–P (2.44 to 2.72 Å) bonds per nm², for the two new faces together."]}, "run_times": {"this_property": ["The learned potential PET-OMat, first guess at the structure, which DFT may not use (9 atoms): 9 s on 4 vCPUs (AMD EPYC).", "The learned potential PET-OMat, screening and relaxations of candidate slabs, 3 runs (at most 112 atoms): from 38 s (1 face) to 2.6 min (10 faces) on 16 vCPUs (Intel Xeon), summing to 4.1 min.", "r²SCAN relaxation in a fixed cell, 3 runs (cell with vacuum, 5 steps): from 18 s (27 atoms, 36 k-points) to 49 s (45 atoms, 25 k-points) on 16 vCPUs (AMD EPYC), summing to 1.8 min.", "r²SCAN single point, 3 runs (cell with vacuum): from 15 s (27 atoms, 64 k-points) to 80 s (45 atoms, 64 k-points) on 16 vCPUs, summing to 2.2 min.", "r²SCAN single point, 3 runs (9 atoms): from 20 s (1,216 k-points) to 78 s (1,728 k-points) on 4 vCPUs (AMD EPYC), summing to 2.9 min.", "Together these used 2.4 vCPU-hours.", "These runs were for 3 cuts of its faces together."]}}